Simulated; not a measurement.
{"property": "formation energy and charge levels of a defect in a 2D semiconductor or insulator", "host": "monolayer MoTe₂ (2H)", "formula": "MoTe2", "defect": "Ta on a site of Mo beside an adatom of H", "symbol": "Ta_Mo–H_ad", "series": ["Atoms on a site of Mo, beside an adatom of H, in monolayer MoTe₂, with what is put in changing", "Monolayers with Ta on the site of a cation beside H as an adatom, with the host changing"], "method": "Plane-wave PAW DFT in our DFT code, on a free-standing monolayer that repeats only in its plane, with no symmetry and no vibrations. r²SCAN+rVV10 made 99 rough relaxations in a cell of 36 sites at one k-point, from different sites, remade bonds, random moves and net spins, and from the lowest neutral shapes among 120 relaxations in the learned potential PET-MAD and in another. r²SCAN+rVV10 relaxed the lowest few at each charge in the main cell of 108 sites at Γ, and HSE06, which has no dispersion here, relaxed the lowest few of those, and each charge's shape at the next. r²SCAN+rVV10 also tried HSE06's lowest. rev-vdW-DF2 relaxed only r²SCAN+rVV10's lowest, or failing that HSE06's. Each of these three functionals has its own lattice, which is held. Forces were brought under 0.025 eV/Å. The charges from −2 to +2 were tried. The screened hybrid is a single point on HSE06's structure. It is r²SCAN with a share of exact exchange that follows the sheet's calculated screening, from 5% at short range to 100% at long range. Spin–orbit coupling is only in the values that name it, which are single points with any moment along the normal. Each listed charge's lowest state in the main cell was tested by our DFT code's search for lower electronic states. A charged cell is corrected to a lone defect by our own form of the dielectric-slab correction (after Komsa and others, Phys. Rev. X 4, 031044), with r²SCAN+rVV10's static polarisabilities and the far atoms' potentials.", "lab_check_and_known_error": "This kind missed its lab check for levels, sites and ionisation energies, and passed it for the type of doping. The levels were measured by tunnelling in Mo and W dichalcogenides on substrates, while these sheets are free, and are themselves uncertain by 0.1 to 0.35 eV. With spin–orbit shifts added, HSE06's one-electron levels missed 21 measured depths by 0.30 eV on average (14% of the gap, against a mark of 10%), mostly by being shallower, and ordered 87% of clearly different pairs rightly. Its charge transition levels missed 12 by 0.29 eV (15%), the screened hybrid's by 0.27 (14%), and both ordered only 55% rightly. HSE06 had the measured type of doping in 24 of 26 cases, and the site, shape or spin in 10 of 14, some of them measured on thicker crystals, and two hosts' ionisation energies missed by 3% on average. Before doubtful measurements were set aside those were 25 of 29, 10 of 15 and, for three hosts, 6%. No formation energy was checked against a measurement. In r²SCAN+rVV10, and mostly in Mo and W dichalcogenides, a cell about twice as large moved formation energies and levels by 0.02 eV on average (under 1% of the mean energy or gap), though a shallow carrier's can move by 0.2. In that functional VASP repeated 49 formation energies to 0.02 eV on average (0.7% of their mean size), and 99 levels to under 0.01 eV (0.3% of the gap). In 59 cases from across this kind, a search with three times the starts found an HSE06 state that was over 0.1 eV lower (4% of a typical gap) at 10 of 195 charges, by up to 0.85 eV, though at none in a Mo or W dichalcogenide.", "definitions": "A defect counts as named while its guests stay near their sites and no other atom leaves its own by most of a bond. Other defects of the same atoms, such as swaps, weren't searched in full. Charge transition levels are thermodynamic, between the lowest shapes and spins found at each charge, and include the weakly screened energy of charging a sheet in vacuum. Of the band gaps, only the screened hybrid's and G₀W₀'s have that energy too, so a level just beyond another method's edge (a negative depth) can be inside a free sheet's gap. The screened hybrid's depths can be a few tenths of an eV too large, as its gap is mostly wider than G₀W₀'s and lacks spin–orbit coupling. A substrate or a dielectric would narrow the gap, and make donors and acceptors shallower. A carrier spreads over the cell if its mean weight on the outer half of the atoms is over 60% of that on all. A charge that is only such a carrier isn't counted, and a method that doesn't hold a charge has no value for its levels. A defect that is positive at mid-gap acts as a donor, and one that is negative as an acceptor, while a neutral one may still be a deep trap. There two charges are given where a level lies within 0.1 eV, and a neutral defect's spread carrier counts as given up. The screening length is 2π times the in-plane polarisability. One-electron levels are Kohn–Sham eigenvalues above that method's valence band, aligned by the far atoms with no charge correction. They're among the ten bands on either side of the last filled one, less those that spread over the cell. Without spin or spin–orbit coupling each holds two electrons. HSE06's solid reservoirs have r²SCAN+rVV10's cells, which are scaled to its own minimum unless they hold layers, chains or molecules. In a limit that is rich in one of the host's elements, the monolayer sets the other's, and no further compound is considered. A method in which the monolayer is unstable against its elements has no such limits. Heights count from the bent sheet, and nearest atoms are in Å from the defect's middle, with z along the normal. Moments are Hirshfeld's. A small v is a vacancy.", "notes": ["In HSE06 and r²SCAN+rVV10 neutral Ta_Mo–H_ad is metastable, since the same atoms are lower as another defect, which is described at the end. No barrier between them was calculated, and no other neutral value is of that form.", "Ta_Mo–H_ad(+1) is counted, in r²SCAN+rVV10 and the runs that start from it, with another shape. There: One Ta lies on a site of Mo, with 6 Te at 2.75 (×2) and 2.77 (×4) Å and 6 Mo at 3.56 (×3) and 3.60 (×3) Å. One H lies 0.02 Å beyond the sheet's outer plane of atoms, in line with a site of Mo along the normal, with 1 Mo at 1.73 Å. The Ta and the H are 4.00 Å apart.", "Ta_Mo–H_ad(-1) is counted, in r²SCAN+rVV10 and the runs that start from it, with another shape. There: One Ta lies 0.05 Å sideways from a site of Mo, with 6 Te at 2.76 Å and 6 Mo at 3.54 (×2), 3.57, 3.59 (×2) and 3.64 Å. One H lies 0.02 Å beyond the sheet's outer plane of atoms, in line with a site of Mo along the normal, with 1 Mo at 1.70 Å. The Ta and the H are 4.02 Å apart.", "Ta_Mo–H_ad(-1) has opposed moments in HSE06, which favours them, so it may be a broken-symmetry stand-in for the true spin state. Its largest moment is 0.8 μB there, and 0.2 in r²SCAN+rVV10.", "In HSE06 the level to the charge +2 lies well inside the valence band, and isn't listed.", "In HSE06 the level to the charge -2 lies well inside the conduction band, and isn't listed.", "In the screened hybrid the charge +1 is stable over less than 0.15 eV, which is within the method's error.", "In HSE06 and the screened hybrid the charge -1 is stable over less than 0.15 eV, which is within the method's error."], "host_values": {"lattice_constants_Å": {"HSE06": [3.512], "r²SCAN+rVV10": [3.54], "rev-vdW-DF2": [3.538]}, "bonds_in_HSE06_Å": {"Mo–Te": [2.7]}, "band_gap_eV": {"HSE06": 1.57, "screened hybrid": 1.9, "r²SCAN+rVV10": 1.17, "rev-vdW-DF2": 1.11, "r²SCAN+rVV10 with spin–orbit coupling": 1.04, "G₀W₀ from r²SCAN, on HSE06's structure": 1.67}, "valence_band_from_the_vacuum_eV": {"HSE06": -5.22, "screened hybrid": -5.4, "r²SCAN+rVV10": -5.08, "rev-vdW-DF2": -5.08, "r²SCAN+rVV10 with spin–orbit coupling": -4.95}, "static_screening_length_in_r²SCAN+rVV10_Å": 67.6, "carriers_trapped_by_the_perfect_sheet": {"about": "In the same cells and methods, the sheet with no defect was searched for a pair of holes or of electrons that traps itself, from joined atoms and broken bonds, and in HSE06 for a single carrier, from a few distortions. A positive depth means that they are lower trapped than in the band, and a negative one that the state is metastable. No barrier to trapping was calculated, and none of this was checked against a measurement.", "states": [{"carriers": "an electron", "structure_in_HSE06": "No bond is made or broken. The largest moment is 0.78 μB, on Mo.", "transition": "(0/-1)", "below_the_conduction_band_eV": {"HSE06": -0.06, "screened hybrid": 0.02}}, {"carriers": "two electrons", "structure_in_HSE06": "No bond is made or broken. The largest moment is 0.80 μB, on Mo.", "transition": "(0/-2)", "below_the_conduction_band_eV": {"HSE06": -0.33, "screened hybrid": -0.24}}]}, "formation_energy_eV_per_formula_unit": {"HSE06": -1.0, "r²SCAN+rVV10": -0.66, "rev-vdW-DF2": -0.53}}, "formation_energy_when_neutral_eV": {"caution": "Some of these results are doubtful; see the notes after them.", "from bcc Ta, H₂ gas and bcc Mo": {"HSE06": 0.23, "r²SCAN+rVV10": 0.32, "rev-vdW-DF2": 0.41}, "on the two limits": "They are lower bounds, since a guest's own compounds with the host's elements may form first, which can raise them by several eV.", "Mo-rich, with Ta from bcc Ta and H from H₂ gas": {"HSE06": 0.23, "r²SCAN+rVV10": 0.32, "rev-vdW-DF2": 0.41}, "Te-rich, with Ta from bcc Ta and H from H₂ gas": {"HSE06": -0.77, "r²SCAN+rVV10": -0.35, "rev-vdW-DF2": -0.12}, "notes_on_the_results": {"caution": ["At the charge 0 the same atoms were 1.0 eV lower as another defect, in HSE06, which isn't counted."]}}, "energy_to_part_it_into_its_two_neutral_defects_eV": {"HSE06": 1.15, "r²SCAN+rVV10": 1.11, "rev-vdW-DF2": 1.11}, "charge_with_the_Fermi_level_at_mid_gap": {"HSE06": "0", "screened hybrid": "0", "r²SCAN+rVV10": "0", "rev-vdW-DF2": "0"}, "charges_stable_within_the_gap": {"HSE06": [0, -1], "screened hybrid": [1, 0, -1]}, "charge_transition_levels": [{"transition": "(+1/0)", "caution": "Some of these results are doubtful; see the notes after them.", "from_the_vacuum_eV": {"HSE06": -5.34, "screened hybrid": -5.3, "r²SCAN+rVV10": -5.36}, "above_the_valence_band_eV": {"HSE06": -0.12, "screened hybrid": 0.1, "r²SCAN+rVV10": -0.29}, "below_the_conduction_band_eV": {"HSE06": 1.69, "screened hybrid": 1.8, "r²SCAN+rVV10": 1.46}, "notes_on_the_results": {"caution": ["At the charge +1, r²SCAN+rVV10 has another shape or spin than HSE06, and rev-vdW-DF2 starts from that. At the charge +1 the carrier is lower when spread over the cell in r²SCAN+rVV10, where a higher state that holds it is counted. At the charge +1 the same atoms were 1.1 eV lower as another defect, in r²SCAN+rVV10's rough search, which isn't counted. At the charge 0 the same atoms were 1.0 eV lower as another defect, in HSE06, which isn't counted."]}}, {"transition": "(0/-1)", "caution": "Some of these results are doubtful; see the notes after them.", "from_the_vacuum_eV": {"HSE06": -3.66, "screened hybrid": -3.58, "r²SCAN+rVV10": -3.67, "rev-vdW-DF2": -3.69, "r²SCAN+rVV10 with spin–orbit coupling": -3.66}, "above_the_valence_band_eV": {"HSE06": 1.55, "screened hybrid": 1.82, "r²SCAN+rVV10": 1.41, "rev-vdW-DF2": 1.39, "r²SCAN+rVV10 with spin–orbit coupling": 1.29}, "below_the_conduction_band_eV": {"HSE06": 0.02, "screened hybrid": 0.09, "r²SCAN+rVV10": -0.24, "rev-vdW-DF2": -0.29, "r²SCAN+rVV10 with spin–orbit coupling": -0.25}, "notes_on_the_results": {"caution": ["In HSE06 and the screened hybrid the perfect sheet's own level for trapped electrons is deeper than this one or within 0.2 eV of it, so in this step the defect holds them little better, if at all. At the charge -1, r²SCAN+rVV10 has another shape or spin than HSE06, and rev-vdW-DF2 starts from that. At the charge 0 the same atoms were 1.0 eV lower as another defect, in HSE06, which isn't counted."]}}], "agreement_of_the_methods": "HSE06, r²SCAN+rVV10 and rev-vdW-DF2 agree on the sign of the formation energy from the elements, and span 0.18 eV, or 44% of the largest. HSE06, screened hybrid, r²SCAN+rVV10 and rev-vdW-DF2 agree on its charge at mid-gap. From the vacuum, the 3 functionals' (+1/0) levels span 0.06 eV, or 4% of HSE06's gap. From the vacuum, the 4 functionals' (0/-1) levels span 0.11 eV, or 7% of HSE06's gap.", "states": [{"charge": 1, "method": "HSE06", "net_spin_μB": 1, "structure": "One Ta lies 0.05 Å along the normal and 0.06 Å sideways from a site of Mo, with 1 H at 1.84 Å, 6 Te at 2.75, 2.78 (×2), 2.81 (×2) and 2.85 Å and 6 Mo at 3.47 (×2), 3.57 (×2) and 3.65 (×2) Å. One H lies 1.88 Å along the normal and 0.25 Å sideways from a site of Mo, with 1 Ta at 1.84 Å and 1 Te at 2.00 Å. The Ta and the H are 1.84 Å apart.", "largest_moments_μB": ["Mo 0.26", "Mo 0.26", "Mo 0.11", "Mo 0.11", "Mo 0.11", "Ta 0.06", "Mo 0.06"], "Bader_charges_e": ["Ta +1.31", "H -0.26"], "one_electron_levels_in_the_gap_eV": {"HSE06": ["1.48: up, empty, 80% on Mo, 19% on Te", "0.31: down, empty, 65% on Mo, 26% on Te, 8% on Ta"]}, "charge_correction_eV": 0.64, "nearest_atoms": ["Ta 0.08 0.05 0.09", "H -0.08 -0.05 1.92", "Te -1.81 -1.05 1.91", "Te 0.14 2.25 1.84", "Te 2.02 -1.01 1.84", "Te 0.13 2.14 -1.74", "Te 1.92 -0.96 -1.74", "Te -1.67 -0.96 -1.77", "Mo -1.63 -2.97 0.05", "Mo -3.39 0.08 0.05", "Mo -1.66 3.16 0.04", "Mo 1.91 -3.02 0.04", "Mo 3.73 0.05 0.03", "Mo 1.91 3.20 0.03", "Te 0.14 -4.01 1.83", "Te -3.40 2.12 1.83"], "next_states_found": [{"higher_by_eV": {"HSE06": 0.05}, "net_spin_μB": 1, "structure": "One Ta lies on a site of Mo, with 6 Te at 2.73 (×2) and 2.77 (×4) Å and 6 Mo at 3.50 (×2), 3.55, 3.58 and 3.63 (×2) Å. One H lies 0.02 Å beyond the sheet's outer plane of atoms, in line with a site of Mo along the normal, with 1 Mo at 1.73 Å. The Ta and the H are 3.93 Å apart."}]}, {"charge": 0, "method": "HSE06", "net_spin_μB": 0, "structure": "One Ta lies 0.05 Å along the normal from a site of Mo, with 1 H at 1.83 Å, 6 Te at 2.77 (×3) and 2.82 (×3) Å and 6 Mo at 3.55 Å. One H lies 1.88 Å along the normal from a site of Mo, with 1 Ta at 1.83 Å. The Ta and the H are 1.83 Å apart.", "Bader_charges_e": ["Ta +1.30", "H -0.25"], "one_electron_levels_in_the_gap_eV": {"HSE06": [], "r²SCAN+rVV10 with spin–orbit coupling": []}, "nearest_atoms": ["Ta -0.01 0.01 0.08", "H 0.01 -0.01 1.91", "Te 1.89 -1.08 1.86", "Te -1.91 -1.08 1.86", "Te -0.01 2.20 1.86", "Te -0.01 2.08 -1.75", "Te -1.80 -1.02 -1.75", "Te 1.78 -1.02 -1.76", "Mo 1.77 -3.06 0.04", "Mo 3.54 0.01 0.04", "Mo -1.79 -3.06 0.04", "Mo -3.56 0.01 0.04", "Mo -1.78 3.09 0.04", "Mo 1.76 3.09 0.04", "Te -0.01 -4.06 1.81", "Te 3.52 2.05 1.82", "Te -3.54 2.05 1.81"], "next_states_found": [{"higher_by_eV": {"HSE06": 0.1}, "net_spin_μB": 0, "structure": "One Ta lies on a site of Mo, with 6 Te at 2.73 and 2.76 (×5) Å and 6 Mo at 3.52 (×2), 3.54 and 3.57 (×3) Å. One H lies 0.02 Å beyond the sheet's outer plane of atoms, in line with a site of Mo along the normal, with 1 Mo at 1.73 Å. The Ta and the H are 3.98 Å apart."}]}, {"charge": -1, "method": "HSE06", "net_spin_μB": 1, "structure": "One Ta lies on a site of Mo, with 1 H at 1.86 Å, 6 Te at 2.76 (×3), 2.79 (×2) and 2.88 Å and 6 Mo at 3.55 (×3), 3.57 and 3.59 (×2) Å. One H lies 1.86 Å along the normal and 0.35 Å sideways from a site of Mo, with 1 Ta at 1.86 Å and 1 Te at 1.95 Å. The Ta and the H are 1.86 Å apart.", "largest_moments_μB": ["Mo 0.80", "Mo 0.79", "Mo -0.50", "Mo -0.10", "Mo -0.10", "Mo -0.09", "Mo -0.09"], "Bader_charges_e": ["Ta +1.31", "H -0.26"], "one_electron_levels_in_the_gap_eV": {"HSE06": ["0.63: up, filled, 70% on Mo, 29% on Te", "0.18: down, filled, 69% on Mo, 29% on Te"], "r²SCAN+rVV10 with spin–orbit coupling": ["0.88: filled"]}, "charge_correction_eV": 0.64, "nearest_atoms": ["Ta -0.15 0.09 0.06", "H 0.15 -0.09 1.89", "Te 1.84 -1.06 1.81", "Te -2.01 -0.99 1.83", "Te -0.15 2.24 1.84", "Te -0.13 2.15 -1.77", "Te -1.93 -0.96 -1.77", "Te 1.69 -0.98 -1.70", "Mo -1.91 3.17 0.02", "Mo -3.70 0.07 0.02", "Mo 1.64 3.17 0.03", "Mo -1.92 -3.01 0.03", "Mo 1.50 -3.11 0.04", "Mo 3.44 0.25 0.04", "Te -0.22 -4.03 1.87", "Te 3.38 2.20 1.87"], "next_states_found": [{"higher_by_eV": {"HSE06": 0.05}, "net_spin_μB": 1, "structure": "One Ta lies 0.06 Å sideways from a site of Mo, with 6 Te at 2.74 (×4) and 2.77 (×2) Å and 6 Mo at 3.49, 3.51, 3.56, 3.58, 3.66 and 3.69 Å. One H lies 0.02 Å beyond the sheet's outer plane of atoms, in line with a site of Mo along the normal, with 1 Mo at 1.70 Å. The Ta and the H are 4.13 Å apart."}, {"higher_by_eV": {"HSE06": 0.12}, "net_spin_μB": 1, "structure": "One Ta lies on a site of Mo, with 6 Te at 2.75 Å and 6 Mo at 3.53 (×2) and 3.56 (×4) Å. One H lies 1.22 Å beyond the sheet's outer plane of atoms, leaning from its nearest atom, with 1 Te at 1.74 Å. The Ta and the H are 3.99 Å apart."}]}], "lowest_neutral_shapes_of_the_search": [{"method": "r²SCAN+rVV10, roughly, in the small cell", "above_the_lowest_eV": 0.0, "net_spin_μB": 0, "structure": "One Ta lies on a site of Mo, with 1 H at 1.82 Å, 6 Te at 2.77 (×3), 2.81 (×2) and 2.85 Å and 6 Mo at 3.55 (×2), 3.57 (×3) and 3.59 Å. One H lies 1.86 Å along the normal and 0.15 Å sideways from a site of Mo, with 1 Ta at 1.82 Å. The Ta and the H are 1.82 Å apart."}, {"method": "r²SCAN+rVV10, roughly, in the small cell", "above_the_lowest_eV": 0.11, "net_spin_μB": 0, "structure": "One Ta lies on a site of Mo, with 6 Te at 2.74 and 2.76 (×5) Å and 6 Mo at 3.54 (×2), 3.56 and 3.58 (×3) Å. One H lies 0.01 Å beyond the sheet's outer plane of atoms, in line with a site of Mo along the normal, with 1 Mo at 1.73 Å. The Ta and the H are 4.03 Å apart."}, {"method": "r²SCAN+rVV10, roughly, in the small cell", "above_the_lowest_eV": 0.33, "net_spin_μB": 0, "structure": "One Ta lies 0.17 Å sideways from a site of Mo, with 6 Te at 2.74 (×3), 2.75 (×2) and 2.81 Å and 6 Mo at 3.42 (×2), 3.53 (×2) and 3.82 (×2) Å. One H lies 1.45 Å beyond the sheet's outer plane of atoms, in line with a site of Te along the normal, with 1 Te at 1.69 Å. The Ta and the H are 4.01 Å apart."}], "the_same_neutral_atoms_as_another_defect": {"lower_by_eV": {"HSE06": 0.96, "r²SCAN+rVV10": 0.94}, "method": "HSE06", "net_spin_μB": 0, "structure": "One Ta lies on a site of Mo, with 1 H at 2.10 Å, 6 Te at 2.77 Å and 6 Mo at 3.49 (×2) and 3.54 (×4) Å. One H lies in the sheet's middle plane, in a hollow, with 2 Mo at 1.97 Å and 1 Ta at 2.10 Å. The Ta and the H are 2.10 Å apart."}, "run_times": ["r²SCAN+rVV10 single point in our DFT code (36 atoms): 14 s on 4 vCPUs (AMD EPYC).", "r²SCAN+rVV10 rough relaxations of the search, up to eight in turn, in our DFT code, 16 runs (37 atoms): 157 to 4,278 s each on 4 vCPUs (AMD EPYC, Intel Xeon).", "relaxations with a learned potential, and not DFT (37 atoms): 12 s on one shared H100.", "relaxations with the learned potential PET-MAD, and not DFT (37 atoms): 62 s on 16 vCPUs (Intel Xeon).", "r²SCAN+rVV10 single point in our DFT code, 7 runs (108 to 109 atoms): 46 to 373 s each on 16 vCPUs (AMD EPYC, Intel Xeon).", "r²SCAN+rVV10 relaxation in our DFT code, 19 runs (109 atoms): 117 to 840 s each on 16 vCPUs (AMD EPYC, AMD EPYC 9755, Intel Xeon, Intel Xeon 6975P-C).", "r²SCAN+rVV10 relaxation in our DFT code, in which at least one calculation stopped for want of memory (109 atoms): 373 s on 16 vCPUs (AMD EPYC 9R45).", "r²SCAN+rVV10 relaxation in our DFT code (109 atoms): 336 s on 60 vCPUs (Intel Xeon).", "HSE06 single point in our DFT code (108 atoms): 408 s on 16 vCPUs (AMD EPYC).", "HSE06 relaxation in our DFT code, 9 runs (109 atoms): 250 to 5,866 s each on 16 vCPUs (AMD EPYC, AMD EPYC 9755, Intel Xeon).", "r²SCAN+rVV10 search for a lower electronic state in our DFT code, 6 runs (109 atoms): 557 to 3,565 s each on 16 vCPUs (AMD EPYC, Intel Xeon).", "HSE06 search for a lower electronic state in our DFT code, 9 runs (109 atoms): 87 to 213 s each on one H100.", "HSE06 relaxation in our DFT code, 7 runs (109 atoms): 20 to 41 s each on one H100.", "screened hybrid single point in our DFT code (108 atoms): 43 s on one H200.", "screened hybrid single point with a search for a lower electronic state in our DFT code, 5 runs (109 atoms): 63 to 208 s each on one H100.", "rev-vdW-DF2 single point in our DFT code (108 atoms): 52 s on 16 vCPUs (AMD EPYC).", "rev-vdW-DF2 relaxation with a search for a lower electronic state in our DFT code, 5 runs (109 atoms): 97 to 452 s each on 16 vCPUs (AMD EPYC, Intel Xeon).", "r²SCAN+rVV10 spin–orbit single point in our DFT code (108 atoms): 17 s on one H100.", "r²SCAN+rVV10 spin–orbit single point with a search for a lower electronic state in our DFT code, 5 runs (109 atoms): 29 to 78 s each on one H100.", "r²SCAN+rVV10 search for a lower electronic state in our DFT code, in which at least one calculation stopped for want of memory (109 atoms): 240 s on 16 vCPUs (AMD EPYC).", "r²SCAN+rVV10 search for a lower electronic state in our DFT code (109 atoms): 32 s on one H100."]}